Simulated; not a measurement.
{"formula": "Sr4Mn3O8Cl2", "space_group": "I4/mmm", "property": "magnetic ground state among collinear orders", "method": {"name": "r²SCAN+U+rVV10 (U = 1.7 eV on Mn)", "program": "dft", "known_error": "On oxides and halides with a U in our tests, it told rightly whether a magnet has a net moment or is an antiferromagnet in 158 of 184, missed measured ordered moments by 0.3 μB on average, and gave an order to 10 of 11 that really have none. Its competing phases and elements may have used any of our builds. Put on one zero, their energies agreed within 0.13 meV per atom in nine of ten, but about one magnetic run in fifty ended in another state."}, "notes": ["The moments are spins alone, and a site's is that within a sphere whose radius is about 0.4 of its atom's shortest bond.", "A label such as Mn1 counts that element's sites, in the structure's order.", "In our tests on oxides, the gap in r²SCAN with a U missed measured ones by 0.5 eV on average, and was about as often too wide as too narrow."], "caution": "Some of these results are doubtful; see the notes after them.", "structure": {"cell": {"a": 3.825, "c": 32.351}, "sites": [["Sr", "4e", 0, 0, 0.3214], ["Sr", "4e", 0, 0, 0.442], ["Mn", "2a", 0, 0, 0], ["Mn", "4e", 0, 0, 0.1201], ["O", "4c", 0, 0.5, 0], ["O", "4e", 0, 0, 0.0591], ["O", "8g", 0, 0.5, 0.1281], ["Cl", "4e", 0, 0, 0.2162]], "relaxed_in": "r²SCAN+U+rVV10 (U = 1.7 eV on Mn)", "starting_structure": "a calculated one from the Materials Project"}, "values": {"magnetic_order": "antiferromagnetic", "kind_of_order_is_decided_in_this_method": true, "net_moment_μB_per_formula_unit": 0.0, "site_moments_μB": {"Mn1": [2.71, -2.71], "Mn2": [3.18, -3.18], "O2": [0.08, -0.08]}, "list_of_orders": [{"order": "parallel spins", "energy_meV_per_magnetic_atom": 0}, {"order": "spins opposed in none of the Mn1–Mn1 pairs at 3.85 Å, none of the Mn2–Mn2 pairs at 3.85 Å, none of the Mn1–Mn2 pairs at 3.86 Å and all of the Mn2–Mn2 pairs at 8.78 Å", "energy_meV_per_magnetic_atom": 0.0}, {"order": "the ground state's order (spins opposed in all of the Mn1–Mn1 pairs at 3.85 Å, all of the Mn2–Mn2 pairs at 3.85 Å, none of the Mn1–Mn2 pairs at 3.86 Å and half of the Mn2–Mn2 pairs at 8.78 Å)", "energy_meV_per_magnetic_atom": 3.9}, {"order": "spins opposed in all of the Mn1–Mn1 pairs at 3.85 Å, all of the Mn2–Mn2 pairs at 3.85 Å, all of the Mn1–Mn2 pairs at 3.86 Å and half of the Mn2–Mn2 pairs at 8.78 Å", "energy_meV_per_magnetic_atom": 72}]}, "ground_state": {"method": "r²SCAN+U+rVV10", "program": "dft", "energy_above_hull_meV_per_atom": 0}, "notes_on_the_results": {"notes": ["By their coarse meshes of k-points, the list's energies can be several meV off.", "Spins are opposed in all of the Mn1–Mn1 pairs at 3.83 Å and in all of the Mn2–Mn2 pairs at 3.83 Å. The spins form alternating (110) layers, 2.7 Å apart. The pairs that O bridges at over 140° are Mn–O–Mn at 3.83 Å (165 to 180°), all opposed; and Mn–O–Mn at 3.89 Å (180°), all parallel.", "This is the lowest state found from 11 collinear starts. The list's distances and energies, per Mn, are from rougher runs with fewer k-points, on the structure relaxed from parallel spins. With the two compared states relaxed and with the full k-points, this state lies 8.1 meV per Mn below parallel spins. The list leaves out further states, from +6.8 up. In the list, the states at 0 and 0.0 are metals.", "The electrons with a U may settle in several states, and this is the lowest that a search found in this cell."]}}